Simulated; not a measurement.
{"formula": "Sc6AsSe2S3", "space_group": "C2/m", "property": "Bader charges", "method": {"name": "r²SCAN, with Bader's analysis of the density", "program": "our DFT code", "known_error": "In our tests on over 100 crystals, our DFT code's and VASP's mean charges of an element differed by 0.01 e in the median, and by about 0.3 e at most, in perchlorates, where our DFT code's match a calculation with all the electrons."}, "notes": ["A Bader charge is not an oxidation state: in a salt it's usually smaller, and in an alloy it also counts how the atoms share the space.", "Our own script averages the atoms' charges, and gives any maximum of the density on a bond between two like atoms of a non-metal or metalloid to those atoms.", "Electrons between the atoms, as in an electride, count as an atom's unless the density has a maximum there."], "structure": {"cell": {"a": 6.526, "b": 11.316, "c": 6.555, "beta": 109.41}, "sites": [["Sc", "4i", 0.2309, 0, 0.73], ["Sc", "8j", 0.2494, 0.3386, 0.7304], ["As", "2a", 0, 0, 0], ["Se", "4g", 0, 0.3339, 0], ["S", "2d", 0, 0.5, 0.5], ["S", "4h", 0, 0.1702, 0.5]], "relaxed_in": "r²SCAN", "starting_structure": "a calculated one from the Alexandria database"}, "values": {"mean_charges_e": {"Sc": 1.62, "As": -1.82, "Se": -1.44, "S": -1.68}, "mean_basin_volumes_Å3": {"Sc": 11.0, "As": 29.1, "Se": 28.7, "S": 25.2}}, "ground_state": {"method": "r²SCAN", "program": "our DFT code", "energy_above_hull_meV_per_atom": 28, "magnetic_order": "none"}, "run_times": {"this_property": ["Our DFT code, r²SCAN single point with Bader charges (12 atoms, 448 k-points): 18 s on 16 vCPUs (AMD EPYC)."]}}